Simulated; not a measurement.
{"series": "Rh(hfac)(CO)2* → Rh(CO)2* + hfac* (hfac is hexafluoroacetylacetonate, C5HO2F6) on Rh(211)", "what_changes": "the layer that covers the face", "about": "These values are gathered from the members' own records, and the series may have further members that aren't given here. A pair of members is compared in the methods that have both. The methods disagree on it if two put it in opposite orders, each by more than any stated margin, and it's otherwise too close to tell if one is within that margin. Signs are counted likewise. A percentage is null where the mean size is within the margin. Agreement between methods doesn't show that they're right.", "quantities": [{"quantity": "the top above the free molecule, in eV", "methods_and_checks": ["Plane-wave PAW DFT. rev-vdW-DF2 made the structures and vibrations, from starts that learned potentials proposed, and r²SCAN+rVV10, optB88-vdW and RPBE are single points on those structures. optB88-vdW is close kin to rev-vdW-DF2, so their agreement shows little. RPBE has no dispersion, so it binds large fragments too weakly, to the slab and to each other. A star marks what is adsorbed. Energies are electronic, with no zero-point energy unless they say so. PET-MAD ran with D3 dispersion. A covered cell keeps its whole layer, and no barrier to getting through that is counted. Against 15 barriers of small molecules on Ru, Rh, Ir and NiAl, derived from measurements (three are those of functionals that match molecular beams, one of them RPBE), the mean absolute error was 0.41 eV (46% of the mean size) in rev-vdW-DF2, 0.50 (55%) in r²SCAN+rVV10, 0.35 (39%) in optB88-vdW and 0.16 (18%) in RPBE. On average rev-vdW-DF2 put the 7 from the gas 0.56 eV (77%) too low, the 5 splittings on the surface 0.29 eV (31%) too low and the 3 recombinations 0.28 eV (22%) too high. In rev-vdW-DF2, 29 differences between them of over 0.2 eV (0.87 on average) were 58% off, and 86% had the right sign. So rev-vdW-DF2 missed our pass mark (0.2 eV and 25%, with differences under 50% off and 85% right in sign). RPBE met it. Trends between faces are barely tested. No measured case had a halogen, a precursor or a large ligand, or was on Mo or a silicide. That check is of clean faces. Among spectators only two values were checked, water's binding among O on Ru and CO's barrier to burning among O on Rh (with 0.44 of a layer, against the measured 0.5), and the mean absolute error was 0.18 eV (20% of the mean size) in rev-vdW-DF2, 0.33 (37%) in r²SCAN+rVV10, 0.18 (21%) in optB88-vdW and 0.27 (30%) in RPBE. These are too few for a pass."], "members": [{"member": "none", "rev-vdW-DF2": -3.49, "r²SCAN+rVV10": -4.24, "optB88-vdW": -3.49, "RPBE": -0.97}, {"member": "hfac*, 2 in the cell, or 1.1 a nm² (hfac is hexafluoroacetylacetonate, C5HO2F6)", "note": "The reactants are still whole on both sides of this saddle, so it only changes how they're bound. Its own record lists doubts.", "rev-vdW-DF2": -1.75, "r²SCAN+rVV10": -2.52, "optB88-vdW": -1.94, "RPBE": 1.08}, {"member": "Si*, 8 in the cell, or 4.5 a nm²", "note": "The Rh–O distance is already 2.43 Å in the minimum before this saddle, which is past what counts as a bond. Its own record lists doubts.", "rev-vdW-DF2": -2.93, "r²SCAN+rVV10": -3.79, "optB88-vdW": -2.87, "RPBE": -0.09}, {"member": "Al*, 10 in the cell, or 5.6 a nm²", "note": "Its own record lists doubts.", "rev-vdW-DF2": -3.46, "r²SCAN+rVV10": -4.12, "optB88-vdW": -3.48, "RPBE": -0.62}, {"member": "CO*, 10 in the cell, or 5.6 a nm²", "note": "The reactants are still whole on both sides of this saddle, so it only changes how they're bound. Its own record lists doubts.", "rev-vdW-DF2": -1.29, "r²SCAN+rVV10": -2.0, "optB88-vdW": -1.21, "RPBE": 2.59}, {"member": "O*, 10 in the cell, or 5.6 a nm²", "note": "Its own record lists doubts.", "rev-vdW-DF2": -1.28, "r²SCAN+rVV10": -1.96, "optB88-vdW": -1.35, "RPBE": 1.4}, {"member": "H*, 18 in the cell, or 10.1 a nm²", "note": "The reactants are still whole on both sides of this saddle, so it only changes how they're bound. Its own record lists doubts.", "rev-vdW-DF2": -1.9, "r²SCAN+rVV10": -2.69, "optB88-vdW": -1.73, "RPBE": 0.86}, {"member": "B*, 20 in the cell, or 11.2 a nm²", "note": "Its own record lists doubts.", "rev-vdW-DF2": -2.48, "r²SCAN+rVV10": -3.11, "optB88-vdW": -2.45, "RPBE": 0.01}], "agreement": {"margin": 0.05, "all methods but RPBE": {"on_each_member's_sign": {"agree": 8, "disagree": 0}, "on_each_pair's_order": {"agree": 25, "disagree": 1, "too_close_to_tell": 2}}, "all methods": {"on_each_member's_sign": {"agree": 3, "disagree": 4, "too_close_to_tell": 1}, "on_each_pair's_order": {"agree": 25, "disagree": 1, "too_close_to_tell": 2}}, "r²SCAN+rVV10 against rev-vdW-DF2": {"on_each_member's_sign": {"agree": 8, "disagree": 0}, "on_each_pair's_order": {"agree": 26, "disagree": 0, "too_close_to_tell": 2}, "mean_difference": -0.731, "mean_absolute_difference_as_percent_of_the_mean_size": 31.5, "mean_absolute_difference_in_changes_between_members_as_percent_of_their_mean_size": 8.4}, "optB88-vdW against rev-vdW-DF2": {"on_each_member's_sign": {"agree": 8, "disagree": 0}, "on_each_pair's_order": {"agree": 25, "disagree": 1, "too_close_to_tell": 2}, "mean_difference": 0.0075, "mean_absolute_difference_as_percent_of_the_mean_size": 3.3, "mean_absolute_difference_in_changes_between_members_as_percent_of_their_mean_size": 11.6}, "RPBE against rev-vdW-DF2": {"on_each_member's_sign": {"agree": 3, "disagree": 4, "too_close_to_tell": 1}, "on_each_pair's_order": {"agree": 26, "disagree": 0, "too_close_to_tell": 2}, "mean_difference": 2.85, "mean_absolute_difference_as_percent_of_the_mean_size": 122.9, "mean_absolute_difference_in_changes_between_members_as_percent_of_their_mean_size": 39.0}}}]}